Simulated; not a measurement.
{"subject": "Diffusion of one Cu adatom on Mo(110) with Au in a quarter of its top layer", "series": ["Adatoms on Mo(110) with Au in a quarter of its top layer, in which the adatom changes", "Cu adatoms on Mo(110), with a solute in a quarter of its top layer, in which the solute changes"], "substrate": "The cell has Au₄Mo₆₀ and one adatom, in 10.89 × 10.89 Å at 109°, and is 22.2 Å high. It was cut from the bcc crystal (a = 3.143 Å in r²SCAN+rVV10), with close-packed rows along x, and its lowest 32 atoms are held. The added element's arrangement is a chosen model, p(2×2), and wasn't compared with others, such as mixed, clustered or misfitted ones. The clean slab was relaxed in each semilocal method, also from one random shake, which found nothing lower by over 0.02 eV. No other reconstruction was tried, whatever the real face does.", "method": {"r²SCAN+rVV10": "Plane-wave PAW in the DFT code, with a cutoff of 450 eV (the middle of a smooth one), 3 × 3 k-points centred on Γ, Gaussian smearing of 0.15 eV extrapolated to zero, and a dipole correction. Sites and saddles were run without spin, unless a test of each found a lower magnetic state. Each site and saddle is converged to 0.03 eV/Å on DFT's own forces, and each saddle's DFT curvature along its path is negative or nearly zero, unless a doubt says otherwise. Forces had an SCF tolerance of 1e-6 eV an atom, which is looser than the default. Each energy had the default, and the program's search for lower electronic states.", "PBEsol": "Converged in the same way at its own lattice constant (-0.4%), with a cutoff of 420 eV. Its points began at r²SCAN+rVV10's, and it had no search of its own for other sites or paths.", "RPBE": "Converged in the same way at its own lattice constant (+1.0%), with a cutoff of 420 eV. Its points began at r²SCAN+rVV10's, and it had no search of its own for other sites or paths.", "search": "The learned potential PET-MAD-S v1.6.0 and then PET-OMat-S v1.0.0, corrected to this case's 33 r²SCAN+rVV10 points, proposed the structures. From 14 unlike places it found 2 sites and traced 4 paths between sites, and 5 exchanges with one surface atom, of which DFT followed the lowest if it came within about 0.6 eV of the hops. Every energy here is DFT's, but which sites a saddle joins, and the stability of each point in other directions, rest on that corrected potential.", "left_out": "The energies have no zero-point or thermal part, and no spin–orbit coupling. The cell is neutral, and the surface has no defects but those named."}, "known_errors": ["No measurement on a strained, capped, alloyed or partly covered metal was compared. Against 87 measured barriers on flat faces, mostly of metals, r²SCAN+rVV10's median error is 26% (0.08 eV), more often too high than too low, which misses our mark of 20%. Between cases that share an adatom or a substrate and differ by over 0.1 eV, it has the right order in 169 of 186 pairs, with a mean error of 47% of the mean difference. The measurements have errors too, and those of different laboratories sometimes differ severalfold. On the 67 that all three have, the median errors are 25% in r²SCAN+rVV10, 26% in PBEsol and 19% in RPBE.", "Against 26 measured adsorption energies of metal atoms, nearly all on metals, r²SCAN+rVV10's median error is 26% (0.53 eV; always guessing the measured median gives 15%), and it binds too strongly in 21. That misses our mark of 10%.", "A harder search from other starts, begun on another potential, was made for 24 random cases of this sort. It changed none of 31 barriers by over 0.03 eV, and 2 more had a value in only one of the searches. Rearranged structures are only met by chance, and it met one over 0.1 eV below the usual search's lowest in 1 of those cases. In one its lowest site was 1.6 eV (20%) higher.", "In 15 random cases on flat metals, two more layers with a finer k-mesh and more vacuum changed barriers by a mean of 0.01 eV (2% of their mean size) and at most 0.03 eV, and adsorption energies by a mean of 0.04 eV (1% or less of their mean size) and at most 0.14 eV. In 1 case the larger cell gave no barrier. In one more the two cells' lowest sites were unlike structures, 2.8 eV apart.", "In 11 random cases on flat metals, a wider cell changed barriers by a mean of 0.01 eV (3% of their mean size) and at most 0.07 eV, and adsorption energies by a mean of 0.04 eV (1% of their mean size) and at most 0.11 eV. In one more the two cells' lowest sites were unlike structures, 1.1 eV apart."], "meanings": "An adsorption energy is from the clean slab and the free atom, and is negative where the atom binds. A barrier for hopping is the highest saddle on the lowest route that was found from the adatom's lowest site to a copy of it, less that site's energy. A structure counts as rearranged, and not as a site, if an atom of the slab has left its place, or if the adatom lies over 2 Å below where it would touch the slab from above (by covalent radii). In an exchange the adatom takes a surface atom's place, and that atom becomes the adatom. Its barrier also counts from the lowest site.", "energies_eV": {"barrier for hopping, in the easiest direction": {"r²SCAN+rVV10": 0.571, "PBEsol": 0.579, "RPBE": 0.505}, "barrier for exchange with a surface atom": {"r²SCAN+rVV10": 0.5, "PBEsol": 0.598, "RPBE": 0.432}, "adsorption energy": {"r²SCAN+rVV10": -3.742, "PBEsol": -3.737, "RPBE": -2.916}}, "agreement_between_methods": ["The barrier for hopping spans 0.074 eV among these 3 methods, or 13% of their mean size.", "The adsorption energy spans 0.826 eV among these 3 methods, or 24% of their mean size.", "Of the easiest hop and exchange, exchange is lower in r²SCAN+rVV10 and RPBE, while the two lie within 0.02 eV in PBEsol.", "They agree on the sign of each energy that more than one of them gives."], "rates_per_second": {"about": "At 25, 100, 250 and 400 °C, for crossing one copy of that saddle from the site that its barrier counts from, by transition-state theory with no tunnelling or recrossing. The prefactors haven't been checked against measurements, and an error of 0.1 eV in a barrier changes a rate 49-fold at 25 °C and 5.6-fold at 400 °C.", "hopping, in the easiest direction": {"prefactor": "6.2e12, 7.8e12, 1.1e13, 1.4e13 (assumed to be kT/h, so these rates may be tenfold off or more)", "r²SCAN+rVV10": "1.4e3, 1.5e5, 3.4e7, 7.4e8", "PBEsol": "1.0e3, 1.2e5, 2.9e7, 6.5e8", "RPBE": "1.8e4, 1.2e6, 1.5e8, 2.3e9", "fastest_over_slowest": "18, 10, 5.2, 3.6"}, "exchange with a surface atom": {"prefactor": "6.2e12, 7.8e12, 1.1e13, 1.4e13 (assumed to be kT/h, so these rates may be tenfold off or more)", "r²SCAN+rVV10": "2.2e4, 1.4e6, 1.7e8, 2.5e9", "PBEsol": "4.8e2, 6.5e4, 1.9e7, 4.7e8", "RPBE": "3.1e5, 1.1e7, 7.5e8, 8.2e9", "fastest_over_slowest": "6.4e2, 1.7e2, 40, 17"}}, "routes_in_r²SCAN+rVV10": {"barrier for hopping, in the easiest direction": "Routes of this height span the whole plane. On the corrected potential one of them has 2 moves, of 2.5 and 3.0 Å, and advances by (-1.8, 5.1) Å.", "barrier for exchange with a surface atom": "On the corrected potential the Au atom that is pushed out ends 3.1 Å from where the adatom was."}, "sites_and_saddles_in_r²SCAN+rVV10": {"lowest site": {"place": "a long bridge (the lattice's own site)", "nearest_neighbours_A": "1 Au at 2.48, 1 Mo at 2.49, 2 Mo at 2.74", "height_over_the_clean_slab's_outermost_atom_A": 1.46, "most_displaced_atom_of_the_slab": "Au, by 0.56 Å", "adatom's_Bader_charge_e": -0.14, "adatom's_Hirshfeld_moment_muB": 0.0, "change_in_the_work_function_eV": -0.14, "atoms_around_the_adatom_A": "Cu 0.00 0.00 0.00; Au 1.26 1.78 -1.18; Mo -0.94 -1.33 -1.88; Mo -1.50 1.39 -1.83; Mo 1.81 -0.95 -1.83; Mo 0.06 0.09 -3.98"}, "saddle of the hop": {"energy_over_the_lowest_site_eV": 0.571, "place": "0.3 Å from a short bridge", "nearest_neighbours_A": "1 Mo at 2.42, 1 Au at 2.49", "height_over_the_clean_slab's_outermost_atom_A": 1.72, "most_displaced_atom_of_the_slab": "Au, by 0.17 Å", "adatom's_Bader_charge_e": -0.01, "adatom's_Hirshfeld_moment_muB": 0.0, "change_in_the_work_function_eV": -0.21, "adatom's_rough_share_of_the_motion_along_the_path": 0.96, "atoms_around_the_adatom_A": "Cu 0.00 0.00 0.00; Mo -1.03 -0.02 -2.19; Au 1.84 -0.02 -1.68; Mo -0.12 -2.55 -2.06; Mo 0.75 2.48 -2.13; Mo -1.95 2.54 -2.07; Au -3.72 0.04 -1.64"}, "saddle of the exchange": {"energy_over_the_lowest_site_eV": 0.5, "nearest_neighbours_A": "1 Au at 2.44, 1 Mo at 2.51, 2 Mo at 2.62", "height_over_the_clean_slab's_outermost_atom_A": 1.15, "most_displaced_atom_of_the_slab": "Au, by 1.68 Å, with its neighbours 1 Cu at 2.44, 2 Mo at 2.71, 1 Mo at 2.72 Å", "adatom's_Bader_charge_e": -0.21, "adatom's_Hirshfeld_moment_muB": 0.0, "change_in_the_work_function_eV": 0.01, "adatom's_rough_share_of_the_motion_along_the_path": 0.47, "atoms_around_the_adatom_A": "Cu 0.00 0.00 0.00; Au 1.41 1.99 0.09; Mo -1.15 -1.63 -1.53; Mo 1.58 -1.41 -1.54; Mo -1.85 1.02 -1.54; Mo -0.17 -0.24 -3.64; Mo 3.36 1.06 -1.54; Mo -0.13 3.52 -1.54"}, "end of the exchange": {"nearest_neighbours_A": "1 Mo at 2.53, 1 Au at 2.55, 2 Mo at 2.62, 2 Mo at 2.74, 1 Mo at 2.82, 1 Mo at 2.89, 2 Mo at 2.99", "height_over_the_clean_slab's_outermost_atom_A": -0.39, "most_displaced_atom_of_the_slab": "Au, by 2.07 Å, with its neighbours 1 Cu at 2.55, 1 Mo at 2.67, 2 Mo at 2.81 Å", "place": "in the place of the atom that it pushed out", "adatom's_Bader_charge_e": -0.32, "adatom's_Hirshfeld_moment_muB": 0.0, "change_in_the_work_function_eV": -0.15, "atoms_around_the_adatom_A": "Cu 0.00 0.00 0.00; Mo -0.78 -1.10 -2.15; Au 0.99 1.40 1.89; Mo -2.61 0.20 -0.02; Mo 1.06 -2.40 -0.02; Mo -0.71 2.65 0.03; Mo 2.74 0.21 0.03; Mo 1.09 1.55 -2.10; Mo -1.67 -2.36 -0.01; Mo -1.60 1.46 -2.06; Mo 1.91 -1.02 -2.06; Mo 2.09 2.95 0.01"}, "other site 1": {"energy_over_the_lowest_site_eV": 0.003, "place": "0.2 Å from a long bridge (the lattice's own site)", "nearest_neighbours_A": "2 Mo at 2.53, 1 Au at 2.72, 1 Mo at 2.73", "height_over_the_clean_slab's_outermost_atom_A": 1.46, "most_displaced_atom_of_the_slab": "Au, by 0.18 Å", "adatom's_Bader_charge_e": -0.18, "adatom's_Hirshfeld_moment_muB": 0.0, "change_in_the_work_function_eV": -0.13, "atoms_around_the_adatom_A": "Cu 0.00 0.00 0.00; Mo -0.76 -1.52 -1.88; Mo 1.18 1.22 -1.88; Au 1.95 -1.38 -1.29; Mo -1.67 1.18 -1.80; Mo 0.22 -0.15 -3.93; Au 0.22 3.78 -1.47; Au -3.49 -1.47 -1.46"}}, "clean_surface": {"work_function_eV": {"r²SCAN+rVV10": 4.82, "PBEsol": 4.83, "RPBE": 4.59}, "top_layer's_d_band_centre_from_the_Fermi_level_eV": {"r²SCAN+rVV10": {"Au": -4.2, "Mo": -0.22}}}, "free_atom": {"moment_muB": {"r²SCAN+rVV10": 1.0, "PBEsol": 1.0, "RPBE": 1.0}}, "run_times": ["r²SCAN+rVV10 relaxation of a bulk metal in the DFT code (1 atoms): 9 s on 8 vCPUs (AMD EPYC).", "r²SCAN+rVV10 relaxation of a clean slab (64 atoms): 414 s on 16 vCPUs (AMD EPYC).", "search for sites and paths on the learned potential PET-MAD-S v1.6.0 (65 atoms): 480 s on 8 vCPUs (Intel Xeon).", "r²SCAN+rVV10 single points that steer the search in the DFT code, 5 runs (65 atoms): 151 to 289 s each on 16 vCPUs (AMD EPYC, Intel Xeon, Intel Xeon 6975P-C).", "search for sites and paths on the learned potential PET-OMat-S v1.0.0, corrected to the DFT points so far (65 atoms): 240 s on 16 vCPUs (Intel Xeon).", "search for sites and paths on the learned potential PET-OMat-S v1.0.0, corrected to the DFT points so far, 2 runs (65 atoms): 311 to 395 s each on 8 vCPUs (AMD EPYC).", "r²SCAN+rVV10 points that settle a minimum, and its search for lower states, in the DFT code, 3 runs (65 atoms): 809 to 1,215 s each on 16 vCPUs (AMD EPYC, Intel Xeon 6975P-C, Intel Xeon Platinum 8375C).", "r²SCAN+rVV10 points that settle a saddle, and its search for lower states, in the DFT code, 2 runs (65 atoms): 457 to 513 s each on 16 vCPUs (AMD EPYC).", "r²SCAN+rVV10 single point of a clean slab, with the search for lower states, in the DFT code (64 atoms): 971 s on 16 vCPUs (Intel Xeon).", "r²SCAN+rVV10 states of a free atom in the DFT code (1 atoms): 31 s on 8 vCPUs (AMD EPYC).", "r²SCAN+rVV10 single points for the adatom's vibrations in the DFT code, 2 runs (65 atoms): 307 to 744 s each on 16 vCPUs (AMD EPYC, Intel Xeon Platinum 8488C).", "PBEsol relaxation of a bulk metal in the DFT code (1 atoms): 7 s on 8 vCPUs (AMD EPYC).", "PBEsol relaxation of a clean slab, 2 runs (64 atoms): 23 to 545 s each on 16 vCPUs (AMD EPYC, Intel Xeon).", "PBEsol single point of a clean slab, with the search for lower states, in the DFT code (64 atoms): 478 s on 16 vCPUs (Intel Xeon).", "PBEsol states of a free atom in the DFT code (1 atoms): 11 s on 8 vCPUs (AMD EPYC).", "PBEsol points that settle a minimum, and its search for lower states, in the DFT code, 2 runs (65 atoms): 279 to 456 s each on 16 vCPUs (AMD EPYC, Intel Xeon).", "PBEsol points that settle a saddle, and its search for lower states, in the DFT code, 2 runs (65 atoms): 227 to 615 s each on 16 vCPUs (AMD EPYC, Intel Xeon).", "RPBE relaxation of a bulk metal in the DFT code (1 atoms): 7 s on 8 vCPUs (AMD EPYC).", "RPBE relaxation of a clean slab, 2 runs (64 atoms): 71 to 388 s each on 16 vCPUs (Intel Xeon).", "RPBE single point of a clean slab, with the search for lower states, in the DFT code (64 atoms): 458 s on 16 vCPUs (Intel Xeon).", "RPBE states of a free atom in the DFT code (1 atoms): 11 s on 8 vCPUs (AMD EPYC).", "RPBE points that settle a minimum, and its search for lower states, in the DFT code, 2 runs (65 atoms): 523 to 917 s each on 16 vCPUs (Intel Xeon).", "RPBE points that settle a saddle, and its search for lower states, in the DFT code, 2 runs (65 atoms): 399 to 425 s each on 16 vCPUs (Intel Xeon 6975P-C)."]}